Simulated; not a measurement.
{"formula": "NaRhUSe3", "space_group": "Cmcm", "property": "band gap", "method": {"name": "HSE06, without phonons or spin–orbit coupling", "program": "dft", "known_error": "In our tests HSE06 left no gap in two magnets that are measured to have one of about 1 eV or more."}, "notes": ["The calculation keeps the crystal's symmetry, so it could miss a gap that needs orbitals or charges to order, or atoms to pair.", "Spin–orbit coupling, which is left out, can open a gap in a partly filled 4d or 5d shell.", "The remaining notes are on the crystal's structure and ground state.", "A partly filled 5f shell has several states in r²SCAN, and a calculation can end in one that is up to 0.1 eV per atom above the lowest, with another gap and another ranking of the magnetic orders.", "The ground state's moments on uranium are the spins alone, without the orbital moments that spin–orbit coupling brings. The real moments on uranium, and their order, may be quite different, or they may vanish.", "r²SCAN puts the filled 5f levels of uranium too high and the empty ones too low, which can close a gap.", "r²SCAN can give a metal moments that are too large, or that the real one lacks, and can choose the wrong order."], "caution": "The crystal's structure or ground state is in some doubt; see the notes after the results.", "values": {"band_gap_eV": 0.0}, "structure": {"cell": {"a": 3.788, "b": 14.384, "c": 10.378}, "sites": [["Na", "4c", 0, 0.2372, 0.25], ["Rh", "4c", 0, 0.5223, 0.25], ["U", "4a", 0, 0, 0], ["Se", "4c", 0, 0.914, 0.25], ["Se", "8f", 0, 0.3616, 0.5675]], "relaxed_in": "r²SCAN", "starting_structure": "a calculated one from the Alexandria database"}, "ground_state": {"method": "r²SCAN", "program": "dft", "energy_above_hull_meV_per_atom": 108, "band_gap_eV": 0.0, "band_gap_with_spin_orbit_eV": 0.0, "magnetic_order": "antiferromagnetic", "kind_of_order_is_decided_in_this_method": false}, "notes_on_the_results": {"notes": ["The remaining notes are on the crystal's structure and ground state.", "The magnetic order is undecided, since the lowest states are too close to rank with confidence."]}, "run_times": {"this_property": ["HSE06 single point with band energies (24 atoms, 32 k-points, bands at 9 k-points, spin-polarised): 61 min on 32 vCPUs (Intel Xeon).", "PBEsol+U single point, 6 runs (24 atoms, 6 k-points, spin-polarised): 55 s to 9.4 min each on 4 vCPUs (Intel Xeon), summing to 23 min.", "PBEsol+U search for the lowest filling of the orbitals (24 atoms, 6 k-points, spin-polarised, light settings): 20 min on 4 vCPUs (Intel Xeon).", "HSE06 single point with band energies, with its SCF unconverged, 6 runs (24 atoms, 32 k-points, bands at 9 k-points, spin-polarised): 12 to 27 min each on 32 vCPUs (Intel Xeon), summing to 1.9 h.", "Together these used 95 vCPU-hours."]}}